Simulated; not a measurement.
{"material": "Sn(100) on BiOCl(001) (matlockite structure)", "family": "metal films on ceramics with which they would react", "design": {"metal": "Sn(100)", "substrate": "BiOCl(001)"}, "interface": "Sn(100) on BiOCl(001) (matlockite structure)", "metal_structure": "β-tin", "model": "A clean film on a clean face, at 0 K. It is strained to a common cell with at least six of its atoms to a layer, and never to a smaller one or a multiple of that, even where the two lattices match, so it usually meets the face at many different sites. The work of adhesion is the work to part them, or twice the metal's surface energy if that is less. The contact angle follows from it by the Young–Dupré equation.", "method": "r²SCAN+rVV10 with PAW, in the DFT code. The learned potential PET-MAD searched for the face's reconstruction and the film's placing, and DFT relaxed the lowest that it found, with the ceramic's lower half held and the film's outer layers rigid. There is no dipole correction. Each material's crystal, the ceramic's surface energy and the metal's were calculated once beforehand, and aren't among this design's timed runs. The crystals are from the DFT code, and a surface energy whose method isn't given above is from the DFT code.", "check_against_measurements": {"summary": "This method failed its check. On 45 pairs that would react, changes in the work of adhesion were 1.3 J/m² from those of liquid drops, mostly read at second hand, where 0.45 was allowed and predicting none gives 0.94. Under half of the large changes had the right sign. The drops' works were divided by 0.78, for temperature. A real drop lies on the products of its reaction, while this film lies on the unreacted crystal. The angle was not scored, and the height and any barrier are unchecked.", "properties": {}}, "warnings": ["A barrier below about 1 eV may be no barrier at all, since r²SCAN's Fermi level stops near its own conduction edge, which lies up to 0.8 eV below HSE06's.", "There is no spin–orbit coupling, which weakens the bonds of metallic bismuth, and lowers the conduction edge of a compound of lead or bismuth."], "caution": "Some of these results are doubtful; see the notes after them.", "work_of_adhesion_J_per_m2": 0.33, "work_to_part_J_per_m2": 0.33, "work_to_part_before_sides_relax_J_per_m2": 0.33, "work_to_part_by_PET_MAD_J_per_m2": 0.1, "given_back_as_sides_relax_J_per_m2": {"film": 0.01, "ceramic": 0.0}, "contact_angle_degrees": 117, "metal_surface_energy_J_per_m2": 0.59, "ceramic_surface_energy_mean_of_both_faces_J_per_m2": 0.21, "first_layer_above_highest_ceramic_atom_angstrom": 3.29, "first_layer_to_nearest_ceramic_atom": {"Sn–Cl": {"least_angstrom": 3.43, "mean_angstrom": 3.68, "film_atoms": 10, "film_atoms_near_the_least": 7, "near_means_within_angstrom": 0.35}, "Sn–Bi": {"least_angstrom": 4.45, "mean_angstrom": 4.93, "film_atoms": 10, "film_atoms_near_the_least": 4, "near_means_within_angstrom": 0.35}, "Sn–O": {"least_angstrom": 5.93, "mean_angstrom": 6.09, "film_atoms": 10, "film_atoms_near_the_least": 10, "near_means_within_angstrom": 0.35}}, "in_the_top_angstrom_of_a_cell_of_the_bare_face": "1 Cl", "area_angstrom2": 90.6, "film_principal_strains": [0.0206, -0.0404], "angle_as_laid_between_film_shortest_in_plane_bond_and_face_shortest_repeat_degrees": 0.0, "k_mesh": [3, 3, 1], "electron_barrier_with_HSE06_edges_eV": 0.01, "ceramic_HSE06_gap_on_its_mesh_eV": 3.64, "barrier_range_over_the_middle_atoms_eV": 0.09, "barrier_definition": "The bulk's HSE06 conduction edge, lined up on the electrostatic potential at the slab's middle atoms, less the slab's r²SCAN+rVV10 Fermi level. The range is the span of those atoms' line-ups. That span is between single sites of a thin, relaxed slab, and isn't the mean's error. In 173 test designs the innermost atoms alone moved the mean by at most about 0.25 eV.", "crystals": ["BiOCl is indexed in P4/nmm, with a = 3.887 Å, c = 7.375 Å, as DFT relaxed it. It started from the Crystallography Open Database's entry 4509949, which PET-MAD relaxed first."], "structure_relaxed_by_PET_MAD": {"cell_angstrom": [[3.887, 7.774, 0.0], [-7.774, 7.774, 0.0], [0.0, 0.0, 36.117]], "elements": ["Cl", "Cl", "Cl", "Cl", "Cl", "Cl", "Bi", "Bi", "Bi", "Bi", "Bi", "Bi", "O", "O", "O", "O", "O", "O", "O", "O", "O", "O", "O", "O", "Bi", "Bi", "Bi", "Bi", "Bi", "Bi", "Cl", "Cl", "Cl", "Cl", "Cl", "Cl", "Cl", "Cl", "Cl", "Cl", "Cl", "Cl", "Bi", "Bi", "Bi", "Bi", "Bi", "Bi", "O", "O", "O", "O", "O", "O", "O", "O", "O", "O", "O", "O", "Bi", "Bi", "Bi", "Bi", "Bi", "Bi", "Cl", "Cl", "Cl", "Cl", "Cl", "Cl", "Sn", "Sn", "Sn", "Sn", "Sn", "Sn", "Sn", "Sn", "Sn", "Sn", "Sn", "Sn", "Sn", "Sn", "Sn", "Sn", "Sn", "Sn", "Sn", "Sn", "Sn", "Sn", "Sn", "Sn", "Sn", "Sn", "Sn", "Sn", "Sn", "Sn", "Sn", "Sn", "Sn", "Sn", "Sn", "Sn", "Sn", "Sn", "Sn", "Sn"], "positions_angstrom": [[-1.946, 3.884, 5.5], [-1.946, 7.771, 5.5], [-1.946, 11.658, 5.5], [-5.833, 7.771, 5.5], [1.941, 3.884, 5.5], [1.941, 7.771, 5.5], [-3.888, 5.828, 6.869], [-3.888, 9.715, 6.869], [-3.888, 13.602, 6.869], [-0.002, 1.941, 6.869], [-0.002, 5.828, 6.869], [-0.002, 9.715, 6.869], [-0.002, 11.658, 8.122], [-3.888, 7.771, 8.122], [-3.888, 11.658, 8.122], [3.885, 7.771, 8.122], [-0.002, 3.884, 8.122], [-0.002, 7.771, 8.122], [-1.945, 5.828, 8.122], [-1.945, 9.715, 8.122], [-1.945, 13.602, 8.122], [-5.832, 9.715, 8.122], [1.942, 5.828, 8.122], [1.942, 9.715, 8.122], [-1.946, 3.884, 9.376], [-1.946, 7.771, 9.376], [-1.946, 11.658, 9.376], [-5.833, 7.771, 9.376], [1.941, 3.884, 9.376], [1.941, 7.771, 9.376], [-3.887, 5.83, 10.712], [-3.887, 9.717, 10.712], [-3.887, 13.604, 10.712], [0.0, 1.943, 10.712], [0.0, 5.83, 10.712], [0.0, 9.717, 10.712], [-1.946, 3.897, 13.055], [-1.947, 7.783, 13.055], [-1.947, 11.67, 13.055], [-5.833, 7.784, 13.055], [1.939, 3.896, 13.055], [1.94, 7.784, 13.055], [-3.895, 5.846, 14.357], [-3.896, 9.732, 14.358], [-3.897, 13.618, 14.358], [-0.009, 1.958, 14.356], [-0.009, 5.845, 14.358], [-0.009, 9.732, 14.357], [-0.004, 11.674, 15.64], [-3.892, 7.788, 15.641], [-3.893, 11.675, 15.64], [3.882, 7.787, 15.639], [-0.006, 3.901, 15.642], [-0.005, 7.789, 15.641], [-1.948, 5.844, 15.642], [-1.947, 9.73, 15.64], [-1.949, 13.619, 15.64], [-5.835, 9.732, 15.641], [1.938, 5.844, 15.642], [1.938, 9.732, 15.641], [-1.949, 3.901, 16.869], [-1.949, 7.788, 16.869], [-1.948, 11.679, 16.864], [-5.837, 7.789, 16.869], [1.934, 3.901, 16.869], [1.938, 7.79, 16.868], [-3.895, 5.84, 18.33], [-3.884, 9.731, 18.33], [-3.887, 13.615, 18.332], [-0.006, 1.954, 18.329], [0.001, 5.849, 18.34], [-0.001, 9.727, 18.337], [4.172, 14.518, 21.753], [-0.482, 9.867, 21.765], [-1.256, 12.963, 21.753], [-2.044, 16.062, 21.747], [4.96, 11.399, 21.725], [2.691, 8.661, 21.736], [1.92, 11.779, 21.743], [1.134, 14.882, 21.754], [0.36, 17.972, 21.782], [-0.41, 21.086, 21.769], [3.392, 5.981, 24.743], [2.618, 9.08, 24.708], [1.844, 12.187, 24.704], [1.062, 15.306, 24.717], [0.281, 18.425, 24.747], [4.242, 14.101, 24.732], [3.467, 17.204, 24.745], [-1.193, 12.542, 24.721], [-1.976, 15.655, 24.709], [5.019, 10.997, 24.697], [4.111, 14.698, 27.684], [-0.553, 10.034, 27.684], [-1.331, 13.143, 27.684], [-2.108, 16.253, 27.684], [4.888, 11.588, 27.684], [2.751, 8.479, 27.684], [1.973, 11.588, 27.684], [1.196, 14.698, 27.684], [0.418, 17.807, 27.684], [-0.359, 20.917, 27.684], [3.334, 6.147, 30.617], [2.556, 9.256, 30.617], [1.779, 12.366, 30.617], [1.002, 15.475, 30.617], [0.224, 18.585, 30.617], [4.305, 13.921, 30.617], [3.528, 17.03, 30.617], [-1.136, 12.366, 30.617], [-1.914, 15.475, 30.617], [5.083, 10.811, 30.617]]}, "structure_relaxed_by_DFT": {"cell_angstrom": [[3.887, 7.774, 0.0], [-7.774, 7.774, 0.0], [0.0, 0.0, 36.117]], "elements": ["Cl", "Cl", "Cl", "Cl", "Cl", "Cl", "Bi", "Bi", "Bi", "Bi", "Bi", "Bi", "O", "O", "O", "O", "O", "O", "O", "O", "O", "O", "O", "O", "Bi", "Bi", "Bi", "Bi", "Bi", "Bi", "Cl", "Cl", "Cl", "Cl", "Cl", "Cl", "Cl", "Cl", "Cl", "Cl", "Cl", "Cl", "Bi", "Bi", "Bi", "Bi", "Bi", "Bi", "O", "O", "O", "O", "O", "O", "O", "O", "O", "O", "O", "O", "Bi", "Bi", "Bi", "Bi", "Bi", "Bi", "Cl", "Cl", "Cl", "Cl", "Cl", "Cl", "Sn", "Sn", "Sn", "Sn", "Sn", "Sn", "Sn", "Sn", "Sn", "Sn", "Sn", "Sn", "Sn", "Sn", "Sn", "Sn", "Sn", "Sn", "Sn", "Sn", "Sn", "Sn", "Sn", "Sn", "Sn", "Sn", "Sn", "Sn", "Sn", "Sn", "Sn", "Sn", "Sn", "Sn", "Sn", "Sn", "Sn", "Sn", "Sn", "Sn"], "positions_angstrom": [[-1.946, 3.884, 5.5], [-1.946, 7.771, 5.5], [-1.946, 11.658, 5.5], [-5.833, 7.771, 5.5], [1.941, 3.884, 5.5], [1.941, 7.771, 5.5], [-3.888, 5.828, 6.869], [-3.888, 9.715, 6.869], [-3.888, 13.602, 6.869], [-0.002, 1.941, 6.869], [-0.002, 5.828, 6.869], [-0.002, 9.715, 6.869], [-0.002, 11.658, 8.122], [-3.888, 7.771, 8.122], [-3.888, 11.658, 8.122], [3.885, 7.771, 8.122], [-0.002, 3.884, 8.122], [-0.002, 7.771, 8.122], [-1.945, 5.828, 8.122], [-1.945, 9.715, 8.122], [-1.945, 13.602, 8.122], [-5.832, 9.715, 8.122], [1.942, 5.828, 8.122], [1.942, 9.715, 8.122], [-1.946, 3.884, 9.376], [-1.946, 7.771, 9.376], [-1.946, 11.658, 9.376], [-5.833, 7.771, 9.376], [1.941, 3.884, 9.376], [1.941, 7.771, 9.376], [-3.887, 5.83, 10.712], [-3.887, 9.717, 10.712], [-3.887, 13.604, 10.712], [0.0, 1.943, 10.712], [0.0, 5.83, 10.712], [0.0, 9.717, 10.712], [-1.949, 3.895, 12.927], [-1.95, 7.78, 12.927], [-1.948, 11.669, 12.927], [-5.835, 7.781, 12.927], [1.937, 3.893, 12.927], [1.939, 7.782, 12.927], [-3.894, 5.84, 14.254], [-3.896, 9.726, 14.251], [-3.893, 13.616, 14.25], [-0.007, 1.954, 14.254], [-0.009, 5.839, 14.251], [-0.007, 9.728, 14.25], [-0.008, 11.668, 15.511], [-3.894, 7.785, 15.512], [-3.894, 11.671, 15.51], [3.879, 7.781, 15.512], [-0.008, 3.898, 15.512], [-0.007, 7.784, 15.51], [-1.949, 5.841, 15.512], [-1.95, 9.727, 15.51], [-1.953, 13.614, 15.512], [-5.836, 9.728, 15.512], [1.937, 5.839, 15.51], [1.934, 9.728, 15.512], [-1.951, 3.896, 16.761], [-1.952, 7.783, 16.752], [-1.95, 11.67, 16.749], [-5.835, 7.783, 16.763], [1.937, 3.896, 16.75], [1.936, 7.783, 16.748], [-3.901, 5.846, 18.113], [-3.89, 9.733, 18.135], [-3.899, 13.607, 18.146], [-0.016, 1.956, 18.118], [0.001, 5.849, 18.137], [-0.009, 9.727, 18.146], [4.243, 14.16, 21.54], [-0.384, 9.488, 21.555], [-1.207, 12.57, 21.458], [-1.958, 15.697, 21.215], [5.061, 11.061, 21.421], [2.662, 8.928, 21.473], [1.895, 12.056, 21.237], [1.127, 15.201, 21.399], [0.36, 18.291, 21.533], [-0.448, 21.387, 21.549], [3.448, 5.824, 24.469], [2.66, 8.917, 24.41], [1.887, 12.022, 24.233], [1.123, 15.148, 24.358], [0.346, 18.262, 24.454], [4.258, 14.178, 24.461], [3.472, 17.283, 24.472], [-1.191, 12.619, 24.401], [-1.962, 15.738, 24.218], [5.05, 11.083, 24.37], [4.143, 14.666, 27.387], [-0.522, 10.002, 27.387], [-1.299, 13.111, 27.387], [-2.076, 16.221, 27.387], [4.92, 11.557, 27.387], [2.782, 8.447, 27.387], [2.005, 11.557, 27.387], [1.228, 14.666, 27.387], [0.45, 17.776, 27.387], [-0.327, 20.885, 27.387], [3.365, 6.115, 30.321], [2.588, 9.224, 30.321], [1.811, 12.334, 30.321], [1.033, 15.444, 30.321], [0.256, 18.553, 30.321], [4.337, 13.889, 30.321], [3.56, 16.998, 30.321], [-1.104, 12.334, 30.321], [-1.882, 15.444, 30.321], [5.114, 10.779, 30.321]]}, "notes_on_the_results": {"warnings": ["The first layer's atoms have moved sideways against one another by 0.5 Å in rms, so that layer has turned or rearranged under the rest of the film, and the results are for that structure. In PET-MAD this placing takes 0.10 J/m² to part, against a median of 0.10 for all 16.", "By PET-MAD's energies of known phases, these two would react, by 0.06 eV an atom. This is their contact before any new phase has grown."]}, "run_times": ["search of a film's placings with PET-MAD (112 atoms): 78 s on 16 vCPUs (AMD EPYC).", "r²SCAN+rVV10 relaxation of a slab, 5 runs (40 to 112 atoms): 37 to 324 s each on 16 vCPUs (AMD EPYC, Intel Xeon).", "r²SCAN+rVV10 relaxation of a joined cell (112 atoms): 824 s on 16 vCPUs (AMD EPYC).", "r²SCAN+rVV10 relaxation of a bare slab, 2 runs (72 atoms): 70 to 79 s each on 16 vCPUs (AMD EPYC).", "r²SCAN+rVV10 relaxation of a bare film in the DFT code, 2 runs (40 atoms): 169 to 216 s each on 16 vCPUs (Intel Xeon).", "r²SCAN+rVV10 single point of a crystal (6 atoms): 7 s on 16 vCPUs (AMD EPYC).", "HSE06 single point of a crystal (6 atoms): 16 s on 16 vCPUs (AMD EPYC).", "r²SCAN+rVV10 single point of a joined cell (112 atoms): 112 s on 16 vCPUs (Intel Xeon)."]}